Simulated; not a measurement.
{"formula": "Gd3Mg3PtGe2", "space_group": "P-62m", "property": "Mössbauer parameters", "of": {"nucleus": "155Gd"}, "method": {"name": "r²SCAN", "program": "dft", "known_error": "In our tests its isomer shifts missed 17 measured ones by 0.02 mm/s on average, of a range of 0.7."}, "notes": ["The parameters are for atoms at rest. Velocities are for the γ ray of 86.5 keV. The coupling is eQVzz, for the ground level's tabulated quadrupole moment Q of +1270 mb (Stone, IAEA, INDC(NDS)-0833, 2021).", "The isomer shift is against a source in SmPd₃, from the density at the nucleus by a straight line that is fitted to the measured shifts of 17 sites. Thirteen of those sites are in closely related silicides, and none is in an oxide. In our tests on three metals, Vzz was 0.4 to 1.6 times the measured one.", "Spin–orbit coupling is left out, which can move the gradients at and beside Gd and Pt. In our tests it moved some heavy elements' by next to nothing, and Bi's in Bi₂Se₃ by over half.", "The gradients are those of the magnetic state, whose order, uneven filling of the orbitals or slight distortion can give a site a gradient or an asymmetry that the structure's symmetry forbids.", "A range runs over a site's atoms, which the magnetic state makes differ.", "The remaining notes are on the crystal's structure and ground state.", "r²SCAN can choose the wrong magnetic order in a metal."], "caution": "The crystal's structure or ground state is in some doubt; see the notes after the results.", "structure": {"cell": {"a": 7.301, "c": 4.299}, "sites": [["Gd", "3f", 0.4127, 0, 0], ["Mg", "3g", 0.7615, 0, 0.5], ["Pt", "1a", 0, 0, 0], ["Ge", "2d", "1/3", "2/3", 0.5]], "relaxed_in": "r²SCAN", "starting_structure": "a guess, made by putting other elements into another crystal's structure, and relaxing or resizing it with learned potentials"}, "values": {"sites": {"Gd": {"isomer_shift_mm_per_s": 0.39, "quadrupole_coupling_mm_per_s": {"from": -2.37, "to": -2.13}, "Vzz_1e21_V_per_m2": {"from": -5.39, "to": -4.83}, "asymmetry": {"from": 0.0, "to": 0.13}, "Vzz_axis": "at right angles to c"}}}, "ground_state": {"method": "r²SCAN", "program": "dft", "energy_above_hull_meV_per_atom": 0, "magnetic_order": "antiferromagnetic"}, "notes_on_the_results": {"notes": ["No hyperfine field is given, since in our tests at Eu and Gd its contact part was 3 to 8 times the whole measured field.", "The remaining notes are on the crystal's structure and ground state.", "In its magnetic order, a distortion shifts atoms by up to 0.01 Å, which is averaged out in the structure that is given."]}, "run_times": {"this_property": ["r²SCAN single point with electric field gradients, 2 runs (18 atoms, spin-polarised): 2.1 min (224 k-points) and 4.2 min (480 k-points) on 16 vCPUs (Intel Xeon)."]}}